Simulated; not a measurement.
{"formula": "Ho2Ge2O7", "space_group": "P4_12_12", "property": "Bader charges", "method": {"name": "r²SCAN, with Bader's analysis of the density", "program": "our DFT code", "known_error": "In our tests on ten compounds of lanthanides with 4f in the core, our DFT code's charge on the lanthanide was 0.03 to 0.08 e higher than VASP's, and no other element's differed by more."}, "notes": ["Sites are numbered by element in the order of the structure's list, and are given only where an element's atoms differ by 0.05 e or more.", "A Bader charge is not an oxidation state: in a salt it's usually smaller, and in an alloy it also counts how the atoms share the space.", "Our own script averages the atoms' charges, and gives any maximum of the density on a bond between two like atoms of a non-metal or metalloid to those atoms.", "The remaining notes are on the crystal's structure and ground state.", "A real form can lie above another if it is made at high pressure or temperature. DFT can also misrank two forms, as r²SCAN puts rutile above anatase, and hcp Co above bcc.", "Ho is calculated as trivalent, with its 4f electrons held in the core, so their moment and levels are left out. Its PAW file is pslibrary's, regenerated with an added f projector that was set by agreement with VASP.", "The gap in r²SCAN is usually too narrow, but the 4f levels that are left out, above all Pr's and Tb's, can really lie inside a wide gap, and make the real one narrower still."], "values": {"mean_charges_e": {"Ho": 2.26, "Ge": 2.48, "O": -1.35}, "charges_of_unlike_sites_e": {"O1": -1.32, "O2": -1.35, "O3": -1.38, "O4": -1.35}, "mean_basin_volumes_Å3": {"Ho": 12.9, "Ge": 7.9, "O": 14.3}}, "structure": {"cell": {"a": 6.778, "c": 12.351}, "sites": [["Ho", "8b", 0.1259, 0.3538, 0.1146], ["Ge", "8b", 0.1001, 0.1518, 0.631], ["O", "4a", 0.804, 0.804, 0], ["O", "8b", 0.0329, 0.0774, 0.8726], ["O", "8b", 0.0639, 0.6622, 0.1788], ["O", "8b", 0.1431, 0.3176, 0.2945]], "relaxed_in": "r²SCAN", "starting_structure": "a calculated one from the Materials Project"}, "ground_state": {"method": "r²SCAN", "program": "our DFT code", "energy_above_hull_meV_per_atom": 12, "magnetic_order_without_4f_moments": "none"}, "notes_on_the_results": {"notes": ["The remaining notes are on the crystal's structure and ground state.", "The crystal lies 12 meV per atom above another structure of this formula, one from the Materials Project in space group Fd-3m."]}, "run_times": {"this_property": ["Our DFT code, r²SCAN single point with Bader charges (44 atoms, 64 k-points): 35 s on 16 vCPUs (AMD EPYC)."]}}